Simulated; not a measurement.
{"formula": "Te2O3F2", "space_group": "P-1", "property": "point defect", "of": {"defect": "F on O's site", "site": ["O", "2i", 0.14, 0.6838, 0.0665]}, "method": {"name": "r²SCAN+rVV10 supercell at one k-point, searched from several starting structures in PBEsol, corrected for its size, and set against HSE06's band edges", "program": "VASP 6.6.1, with our DFT code for the band edges and the permittivity, and pydefect 0.10.1 for the correction", "known_error": "This sort of defect wasn't checked systematically, but donors' levels deeper than 0.1 eV were 0.4 eV from measured ones on average, and anion vacancies' 0.6 eV; formation energies were 0.5 eV off for Schottky and Frenkel pairs, nearly all in halides, and a like calculation of neutral oxygen vacancies was 0.8 eV off."}, "notes": ["Charges from +1 to −3 were calculated, in a supercell of 70 atoms whose images lie 9.9 Å apart. There, at one mean-value k-point, away from Γ, VASP relaxed 22 defect structures with PBEsol, and then, with r²SCAN+rVV10, the best at each charge that the defect held. A relaxation stops, often at its first step in the second functional, once it is predicted to gain under 4 meV more in the first or 8 meV in the second, and that gain is counted. One that runs out of steps may have up to 50 meV left. The size correction (after Kumagai and Oba) uses a static permittivity of 8 to 21 by axis. Of three sites it is on the one that is lowest at a charge of +1, by 0.06 and 0.50 eV in PBEsol. Its other charges were started only there, and on another site its levels may differ.", "The remaining notes are on the crystal's structure and ground state.", "The gap in r²SCAN+rVV10 is typically 20 to 30% too narrow, by our tests."], "caution": "Some of these results are doubtful; see the notes after them.", "structure": {"cell": {"a": 5.073, "b": 6.225, "c": 6.821, "alpha": 98.32, "beta": 110.6, "gamma": 92.58}, "sites": [["Te", "2i", 0.1189, 0.4026, 0.2151], ["Te", "2i", 0.364, 0.0279, 0.7552], ["O", "2i", 0.0104, 0.8726, 0.7044], ["O", "2i", 0.14, 0.6838, 0.0665], ["O", "2i", 0.3874, 0.1504, 0.0699], ["F", "2i", 0.1762, 0.4606, 0.708], ["F", "2i", 0.3897, 0.8019, 0.5224]], "relaxed_in": "r²SCAN+rVV10", "starting_structure": "a calculated one from the Materials Project"}, "values": {"host_band_gap_eV": 4.66, "stable_charges": [1, -1], "further_charges_may_be_stable": true, "transition_levels": [{"charges": "+1/-1", "above_valence_band_eV": 3.38, "below_conduction_band_eV": 1.28}], "formation_energy_with_fermi_level_at_valence_band_top_eV": {"+1": -2.25, "0": 1.27, "-1": 4.5}, "formation_energy_with_fermi_level_in_mid_gap_eV": 0.08, "growth_for_these_energies": {"favours_the_defect": "most", "chemical_potentials_from_elements_at_0_K_eV": {"F": -2.86, "O": -1.75}, "in_equilibrium_with": ["elemental Te", "solid TeOF₂ from the Materials Project"]}, "opposite_growth": {"chemical_potentials_from_elements_at_0_K_eV": {"F": -2.67, "O": -1.1}, "in_equilibrium_with": ["O₂ gas at 1000 K and 1 bar", "solid TeO₂ from the Materials Project"], "adds_to_formation_energy_eV": 0.47}, "capture_of_a_carrier": {"charge_before": -1, "captures": "hole", "zero_phonon_line_eV": 3.23, "relaxation_energy_eV": 1.76, "mean_phonon_energy_meV": 35, "huang_rhys_factor": 50.3, "classical_barrier_to_nonradiative_capture_eV": 0.31, "emission_peak_if_radiative_eV": 1.47, "emission_width_at_300_K_eV": 0.76}}, "ground_state": {"method": "r²SCAN+rVV10", "program": "our DFT code", "energy_above_hull_meV_per_atom": 0, "magnetic_order": "none"}, "notes_on_the_results": {"notes": ["Aligned by the mean electrostatic potential, HSE06's valence-band top lies 0.54 eV below r²SCAN+rVV10's, and its conduction-band bottom 0.32 eV above r²SCAN+rVV10's, whose gap is 3.80 eV with the supercell's settings. These values leave out spin–orbit coupling, which narrows the ground state's gap by 0.06 eV. Unless it is said below, a deep level stays put while those edges move, so its depth changes by that edge's shift.", "The level (+1/−1) takes more than one electron at once (negative U), and there the charge 0 lies 0.14 eV higher.", "At a charge of +1, it has 1 Te at 1.95 Å, where O had 2 Te at 1.89 to 2.16 Å (of which 1 Te is now 2.58 Å away). At a charge of −1, it has 1 Te at 2.01 Å, where O had 2 Te at 1.89 to 2.16 Å (of which 2 Te are now 2.83 Å away), and lies 1.0 Å off the site. At a charge of −3, it has 1 Te at 1.97 Å, where O had 2 Te at 1.89 to 2.16 Å (of which 2 Te are now 2.82 to 2.98 Å away), and lies 1.0 Å off the site, and one F atom has moved 1.4 Å off its site.", "At a charge of −1 the defect can capture a hole from the valence-band top, which frees 3.23 eV. The atoms then move, by 7.2 amu^½ Å in mass-weighted distance, and give 1.76 eV to phonons, so the emission peaks at 1.47 eV. Of that relaxation, 0.31 eV is the correction for the cell's size, mostly for the ions' polarisation beyond it. The motion and its forces are only those within the cell. By the forces that set off that motion, the phonons' mean energy is 35 meV, and so the Huang–Rhys factor is 50. That makes the band 0.58 eV wide at half its height in the cold, and 0.76 eV at 300 K. The two states' parabolas cross 0.31 eV up, which is the classical barrier to capture without light. Any error in HSE06's gap passes into these energies. This capture is at the level (0/−1), 3.23 eV above the valence-band top and 1.43 eV below the conduction-band bottom. That isn't among the levels above, since the state at a charge of 0 misses being stable by 0.14 eV where it comes nearest. In that state, with one unpaired electron and 65% of the atoms' spin on one Te, it has 3 Te at 2.20 to 2.52 Å, 1 F at 2.63 Å and 1 O at 2.65 Å, where O had 2 Te at 1.89 to 2.16 Å and 1 O at 2.51 Å, and lies 0.4 Å off the site. Stiff modes rule the phonons' mean energy, so the Huang–Rhys factor is a lower bound. The hole is taken from its band's edge, though by this method it first traps itself in this crystal, by 0.60 eV, which would lower the zero-phonon line by as much. In our tests in GaN, this method's emission peaks were 0.15 to 0.9 eV too low.", "At a charge of −3, but for the move of the conduction-band bottom to HSE06's, electrons are bound hardly more deeply than in the perfect crystal, if at all, and may lie on the host. So that charge isn't counted. Whether a charge more negative than −1 is stable isn't known, since that turns on an energy that this method can't give.", "These numbers aren't settled, and are only for information. With the Fermi level at the valence-band top, the formation energy came out at 8.82 eV at a charge of −2 and 12.39 eV at −3. Counted from the valence-band top, the runs put the level (−1/−3) at 3.94 eV.", "F₂ and O₂ are taken as no richer than at 1000 K and 1 bar, and all else is at 0 K. With the Fermi level less than 2.25 eV above the valence-band top, or less than 0.15 eV below the conduction-band bottom, its energy is below zero, so it would form until it had pushed the Fermi level back.", "Only the nearest neighbours are listed, so longer bonds may be left out. HSE06 often makes so wide a gap too narrow, by a few tenths of an eV or, in the widest, by over 2 eV, so levels may lie further from one edge or both than is given, and one just inside the true gap may be missed. The edges' error also passes into the formation energies of charged states, and of those with a shallow or localised carrier."]}, "run_times": {"this_property": ["Our DFT code, r²SCAN single point (14 atoms, 48 k-points): 10 s on 4 vCPUs (AMD EPYC).", "Our DFT code, r²SCAN single point (14 atoms, 210 k-points): 9 s on 16 vCPUs (AMD EPYC).", "Our DFT code, r²SCAN single point with band energies, 2 runs (14 atoms): 8 s (112 k-points, bands at 4 k-points) and 11 s (48 k-points, bands at 179 k-points) on 16 vCPUs (AMD EPYC).", "Our DFT code, r²SCAN single point with band energies, 2 runs (14 atoms, 48 k-points): 11 s (bands at 15 k-points) and 12 s (bands at 38 k-points) on 4 vCPUs (AMD EPYC).", "Our DFT code, HSE06 single point with band energies (14 atoms, 36 k-points, bands at 6 k-points): 83 s on 16 vCPUs (AMD EPYC).", "Our DFT code, r²SCAN DFPT Γ-point phonons, permittivity and Born charges with their ground state (14 atoms, 48 k-points, further k-points of its own for the field's response): 34 s on 16 vCPUs (AMD EPYC).", "pydefect, finite-size charge corrections, 24 runs: 2 to 4 s each on 4 vCPUs, summing to 62 s.", "Its runs, timed or not, include those on the perfect crystal, and any on an element, but not those behind its hull of competing phases."]}}